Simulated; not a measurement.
{"formula": "GdCBr", "space_group": "C2/m", "property": "Bader charges", "method": {"name": "r²SCAN+rVV10, with Bader's analysis of the density", "program": "our DFT code", "known_error": "In our tests on over 100 crystals, our DFT code's and VASP's mean charges of an element differed by 0.01 e in the median, and by about 0.3 e at most, in perchlorates, where our DFT code's match a calculation with all the electrons."}, "notes": ["A Bader charge is not an oxidation state: in a salt it's usually smaller, and in an alloy it also counts how the atoms share the space.", "Our own script averages the atoms' charges, and gives any maximum of the density on a bond between two like atoms of a non-metal or metalloid to those atoms.", "Electrons between the atoms, as in an electride, count as an atom's unless the density has a maximum there.", "The remaining notes are on the crystal's structure and ground state.", "Without a U, r²SCAN+rVV10 can turn an insulating oxide or halide with moments into a metal."], "caution": "The crystal's structure or ground state is in some doubt; see the notes after the results.", "values": {"mean_charges_e": {"Gd": 1.8, "C": -1.09, "Br": -0.71}, "mean_basin_volumes_Å3": {"Gd": 16.6, "C": 14.0, "Br": 35.6}}, "structure": {"cell": {"a": 7.034, "b": 3.83, "c": 9.974, "beta": 99.9}, "sites": [["Gd", "4i", 0.0906, 0, 0.35], ["C", "4i", 0.4124, 0, 0.4626], ["Br", "4i", 0.2978, 0, 0.8412]], "relaxed_in": "r²SCAN+rVV10", "starting_structure": "a calculated one from the Materials Project"}, "ground_state": {"method": "r²SCAN+rVV10", "program": "our DFT code", "energy_above_hull_meV_per_atom": 0, "magnetic_order": "antiferromagnetic"}, "notes_on_the_results": {"notes": ["The remaining notes are on the crystal's structure and ground state.", "r²SCAN+rVV10 can choose the wrong magnetic order in a metal."]}, "run_times": {"this_property": ["Our DFT code, r²SCAN+rVV10 single point with Bader charges (12 atoms, 392 k-points, spin-polarised): 42 s on 16 vCPUs (AMD EPYC)."]}}